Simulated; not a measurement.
{"series": "Rh(EtCp)(cod)* (EtCp is ethylcyclopentadienyl, C7H9) (cod is 1,5-cyclooctadiene, C8H12), on the clean faces of conductors", "what_changes": "the face", "about": "These values are gathered from the members' own records, and the series may have further members that aren't given here. A pair of members is compared in the methods that have both. The methods disagree on it if two put it in opposite orders, each by more than any stated margin, and it's otherwise too close to tell if one is within that margin. Signs are counted likewise. A percentage is null where the mean size is within the margin. Agreement between methods doesn't show that they're right.", "quantities": [{"quantity": "the energy of Rh(EtCp)(cod)(g) → Rh(EtCp)(cod)*, in eV", "methods_and_checks": ["Plane-wave PAW DFT. rev-vdW-DF2 made the structures and vibrations, from starts that learned potentials proposed, and r²SCAN+rVV10, optB88-vdW and RPBE are single points on those structures. optB88-vdW is close kin to rev-vdW-DF2, so their agreement shows little, and RPBE has no dispersion, so it binds large fragments too weakly. A star marks what is adsorbed. Each fragment is alone in its cell on a clean face, where a film that grows is crowded and rough. Energies are electronic, with no zero-point energy unless they say so. Against 9 binding energies of H, O and small molecules on Ru, Rh and Ir, derived from measurements, the mean absolute error was 0.33 eV (29% of the mean size) in rev-vdW-DF2, 0.49 (43%) in r²SCAN+rVV10, 0.33 (29%) in optB88-vdW and 0.29 (25%) in RPBE. In rev-vdW-DF2, all of them were too strong. RPBE's error is mostly that of NH₃ and two alkanes, which it binds too weakly or not at all. In rev-vdW-DF2, 7 differences between them of over 0.2 eV (0.61 on average) were 25% off, and 100% had the right sign. So rev-vdW-DF2 missed our pass mark (0.2 eV and 25%, with differences under 50% off and 85% right in sign). Trends between faces are barely tested. No measured case had a halogen, a precursor or a large ligand, or was on Mo or a compound. In all 26 whole reactions that were checked against tabulated enthalpies (of metal halides, carbonyls and RuO₄), all four methods put the way from the gaseous precursor to the film too far uphill, by a mean 1.6 to 1.9 eV a molecule (47% to 57% of the mean size). Their spread doesn't show this error, and how it's shared among the steps is unknown."], "members": [{"member": "Rh(100)", "rev-vdW-DF2": -1.96, "r²SCAN+rVV10": -2.43, "optB88-vdW": -1.99, "RPBE": 0.12}, {"member": "Rh(111)", "rev-vdW-DF2": -1.56, "r²SCAN+rVV10": -1.96, "optB88-vdW": -1.63, "RPBE": 0.37}, {"member": "Rh(211)", "note": "It has a ring that lies on the slab, and holds its Rh by only one carbon, so it's well on the way to splitting. In DFT 1 of its 5 starts didn't stay whole, and the lowest of those became Rh(cod)* + (EtCp)*, so this minimum may be a high and short-lived one, whose energy is no guide to how strongly the face binds it.", "rev-vdW-DF2": -3.24, "r²SCAN+rVV10": -3.89, "optB88-vdW": -3.16, "RPBE": 0.31}], "agreement": {"margin": 0.05, "all methods but RPBE": {"on_each_member's_sign": {"agree": 3, "disagree": 0}, "on_each_pair's_order": {"agree": 3, "disagree": 0}}, "all methods": {"on_each_member's_sign": {"agree": 0, "disagree": 3}, "on_each_pair's_order": {"agree": 2, "disagree": 1}}, "r²SCAN+rVV10 against rev-vdW-DF2": {"on_each_member's_sign": {"agree": 3, "disagree": 0}, "on_each_pair's_order": {"agree": 3, "disagree": 0}, "mean_difference": -0.507, "mean_absolute_difference_as_percent_of_the_mean_size": 22.5, "mean_absolute_difference_in_changes_between_members_as_percent_of_their_mean_size": 14.9}, "optB88-vdW against rev-vdW-DF2": {"on_each_member's_sign": {"agree": 3, "disagree": 0}, "on_each_pair's_order": {"agree": 3, "disagree": 0}, "mean_difference": -0.00667, "mean_absolute_difference_as_percent_of_the_mean_size": 2.7, "mean_absolute_difference_in_changes_between_members_as_percent_of_their_mean_size": 8.9}, "RPBE against rev-vdW-DF2": {"on_each_member's_sign": {"agree": 0, "disagree": 3}, "on_each_pair's_order": {"agree": 2, "disagree": 1}, "mean_difference": 2.52, "mean_absolute_difference_as_percent_of_the_mean_size": 111.8, "mean_absolute_difference_in_changes_between_members_as_percent_of_their_mean_size": 96.4}}}]}